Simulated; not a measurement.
{"formula": "Cs2CuP", "space_group": "Cmcm", "property": "relaxed structure and formation energy", "method": {"name": "r²SCAN+rVV10", "program": "dft"}, "notes": ["A learned potential took the relaxation's first steps, and DFT finished it. No distortion of lower symmetry was looked for, except any that an order of spins or orbitals brings, so the crystal may be unstable against one.", "The hull is built from a list of measured and predicted phases of these elements, in the same method. Most of those were relaxed by a learned potential and then loosely by DFT, which in a few left the potential's cell as it was.", "In our tests the cohesive energies of 22 transition metals missed by 0.4 eV per atom on average, and a compound carries its elements' errors in proportion.", "The formation energy is relative to bcc Cs, fcc Cu and black P (measured enthalpies usually start from red P or else from white P, which lies higher).", "Our list of phases has no other structure of this formula, so none was compared."], "caution": "Some of these results are doubtful; see the notes after them.", "values": {"formation_energy_eV_per_atom": -0.424, "energy_above_hull_meV_per_atom": 0, "cohesive_energy_eV_per_atom": 2.73, "band_gap_eV": 0.99, "gap_is_direct": false, "least_direct_gap_eV": 1.2, "density_g_per_cm3": 4.7, "volume_Å3_per_atom": 31.84, "magnetic_order": "none", "dimensions_of_bonding": 3, "is_polar": false, "nearest_neighbours_Å": {"Cu–P": 2.22, "Cs–Cu": 3.53}, "neighbours": {"Cs": "4 Cu (2 at 3.53 and 2 at 4.13 Å), 4 P (1 at 3.68, 1 at 3.75 and 2 at 3.76 Å) and 7 Cs at 3.68 to 4.13 Å", "Cu": "2 P at 2.22 Å (180° apart), 2 Cu at 3.12 Å and 8 Cs (4 at 3.53 and 4 at 4.13 Å)", "P": "2 Cu at 2.22 Å (89° apart) and 8 Cs (2 at 3.68, 2 at 3.75 and 4 at 3.76 Å)"}, "lowest_mixture_of_other_formulas": [{"formula": "Cs5CuP2", "space_group": "P6_3/mmc", "share_of_atoms": 0.5, "formation_energy_eV_per_atom": -0.393, "structure_is_from": "Alexandria"}, {"formula": "Cs3Cu3P2", "space_group": "R-3m", "share_of_atoms": 0.5, "formation_energy_eV_per_atom": -0.392, "structure_is_by_analogy": true}], "energy_above_that_mixture_meV_per_atom": -31}, "structure": {"cell": {"a": 10.992, "b": 7.419, "c": 6.248}, "sites": [["Cs", "8g", 0.1676, 0.3463, 0.25], ["Cu", "4a", 0, 0, 0], ["P", "4c", 0, 0.7873, 0.25]], "relaxed_in": "r²SCAN+rVV10", "before_relaxation": {"source": "a calculated one, made by putting other elements into a structure from the Materials Project or the Crystallography Open Database and relaxing it with the learned potential PET-OMat", "space_group": "Cmcm", "cell": {"a": 11.138, "b": 7.538, "c": 6.472}, "sites": [["Cs", "8g", 0.1669, 0.3463, 0.25], ["Cu", "4a", 0, 0, 0], ["P", "4c", 0, 0.7931, 0.25]]}}, "notes_on_the_results": {"notes": ["The relaxed crystal is itself among the listed phases, one built by analogy with a form of K₂CuP.", "No moments survive from a start with parallel spins.", "The band gap is indirect, from Γ to the zone-boundary point k = (0.5, 0.5, 0). The least direct gap lies at the zone-boundary point k = (0.5, 0.5, 0). Here k is in the reciprocal axes of the conventional cell.", "At its size, the gap in r²SCAN+rVV10 is typically 20 to 40% too narrow, by our tests, and can be under half the real one."], "on_the_method": {"known_error": "On compounds with a large volume per atom in our tests, it missed measured formation enthalpies by 0.06 eV per atom and volumes by 1.7% on average. Its competing phases and elements may have used any of our builds. Put on one zero, their energies agreed within 0.13 meV per atom in nine of ten, but about one magnetic run in fifty ended in another state."}}, "run_times": {"relaxation_and_ground_state": ["The learned potential PET-MAD, first guess at the structure, which DFT may not use (8 atoms): 21 s on 4 vCPUs (Intel Xeon).", "r²SCAN+rVV10 single point, 2 runs (8 atoms): 10 s (150 k-points) and 11 s (36 k-points, spin-polarised) on 4 vCPUs (Intel Xeon).", "r²SCAN+rVV10 relaxation (8 atoms, 36 k-points, 5 steps): 9 s on 4 vCPUs (Intel Xeon).", "r²SCAN+rVV10 single point with band energies, 2 runs (8 atoms, 36 k-points): 12 s (bands at 27 k-points) and 23 s (bands at 57 k-points) on 4 vCPUs (Intel Xeon).", "Together these used 5.7 vCPU-minutes."]}}